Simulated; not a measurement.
{"formula": "Ba6IrPd2", "space_group": "Pnnm", "property": "relaxed structure and formation energy", "method": {"name": "r²SCAN", "program": "our DFT code", "known_error": "On alloys and other crystals with few anions or none in our tests, it missed measured formation enthalpies by 0.05 eV per atom and volumes by 1.5% on average. Its competing phases and elements may have used any of our builds. Put on one zero, their energies agreed within 0.13 meV per atom in nine of ten, but about one magnetic run in fifty ended in another state."}, "notes": ["A learned potential took the relaxation's first steps, and DFT finished it. No distortion of lower symmetry was looked for, except any that an order of spins or orbitals brings, so the crystal may be unstable against one.", "The values with spin–orbit coupling rest on a further run, with no atom moved and the spins started along c. All the others leave it out. In our tests on six compounds, our DFT code and VASP differed by 0.01 eV per atom on average in the coupling's effect on the formation energy.", "The hull is built from a list of measured and predicted phases of these elements, in the same method. Most of those were relaxed by a learned potential and then loosely by DFT, which in a few left the potential's cell as it was.", "In our tests the cohesive energies of 22 transition metals missed by 0.4 eV per atom on average, and a compound carries its elements' errors in proportion.", "The states at the Fermi level are averaged over about 0.1 eV.", "A label such as Ba1 counts that element's sites, in the structure's order.", "The formation energy is relative to bcc Ba, fcc Ir and fcc Pd (ferromagnetic in r²SCAN, unlike the real metal; the moments lower that metal by about 10 meV per Pd atom).", "Our list of phases has no other structure of this formula, so none was compared."], "caution": "Some of these results are doubtful; see the notes after them.", "structure": {"cell": {"a": 7.551, "b": 7.899, "c": 13.333}, "sites": [["Ba", "4g", 0.2151, 0.322, 0], ["Ba", "8h", 0.2326, 0.8366, 0.1616], ["Ir", "2a", 0, 0, 0], ["Pd", "4f", 0, 0.5, 0.1798]], "relaxed_in": "r²SCAN", "before_relaxation": {"source": "a calculated one from the Alexandria database", "space_group": "Pnnm", "cell": {"a": 7.54, "b": 7.978, "c": 13.504}, "sites": [["Ba", "4g", 0.2203, 0.3233, 0], ["Ba", "8h", 0.2348, 0.8358, 0.1617], ["Ir", "2a", 0, 0, 0], ["Pd", "4f", 0, 0.5, 0.1781]]}}, "values": {"formation_energy_eV_per_atom": -0.371, "energy_above_hull_meV_per_atom": 17, "cohesive_energy_eV_per_atom": 3.43, "band_gap_eV": 0.0, "states_at_fermi_level_per_eV_per_atom": 0.64, "unenhanced_sommerfeld_coefficient_mJ_per_K2_per_mol_of_atoms": 1.51, "density_g_per_cm3": 5.13, "volume_Å3_per_atom": 44.18, "magnetic_order": "ferromagnetic", "kind_of_order_is_decided_in_this_method": false, "net_moment_μB_per_formula_unit": 0.45, "formation_energy_with_spin_orbit_eV_per_atom": -0.354, "band_gap_with_spin_orbit_eV": 0.0, "dimensions_of_bonding": 3, "is_polar": false, "nearest_neighbours_Å": {"Ba–Ir": 3.02, "Ba–Pd": 3.2}, "neighbours": {"Ba1": "1 Ir at 3.02 Å and 2 Pd at 3.22 Å", "Ba2": "1 Ir at 3.06 Å and 2 Pd at 3.20 Å", "Ir": "6 Ba (2 at 3.02 and 4 at 3.06 Å) [octahedron]", "Pd": "6 Ba (4 at 3.20 and 2 at 3.22 Å) [octahedron, angles 82 to 97°]"}, "lowest_mixture_of_other_formulas": [{"formula": "Ba2Pd", "space_group": "R3m", "share_of_atoms": 0.667, "formation_energy_eV_per_atom": -0.452, "structure_is_from": "OQMD"}, {"formula": "Ba8Ir7", "space_group": "P-6m2", "share_of_atoms": 0.167, "formation_energy_eV_per_atom": -0.312, "structure_is_from": "our own calculations"}, {"formula": "Ba4Ir", "space_group": "Cmmm", "share_of_atoms": 0.167, "formation_energy_eV_per_atom": -0.211, "structure_is_from": "OQMD"}], "energy_above_that_mixture_meV_per_atom": 17}, "notes_on_the_results": {"notes": ["The relaxed crystal is itself among the listed phases, one from Alexandria.", "The magnetic order is undecided, since a rougher run with opposed spins, which are slight within the atomic spheres, ended near or below parallel spins and wasn't followed up. DFT often gives a metal weak moments that the real one lacks, so this one's may not be real.", "Its states at the Fermi level have no value with spin–orbit coupling, since the ground state and the further runs with it and without it don't all have the same net moment, which may or may not be the coupling's doing."]}, "run_times": {"relaxation_and_ground_state": ["The learned potential PET-MAD, first guess at the structure, which DFT may not use (18 atoms): 15 s on 4 vCPUs (Intel Xeon).", "Our DFT code, r²SCAN single point, 4 runs (18 atoms): from 40 s (48 k-points, light settings) to 95 s (48 k-points, spin-polarised, light settings) on 4 vCPUs, summing to 4.2 min.", "Our DFT code, r²SCAN relaxation (18 atoms, 75 k-points, spin-polarised, 5 steps): 3.0 min on 4 vCPUs (AMD EPYC 9R45).", "Our DFT code, r²SCAN relaxation (18 atoms, 120 k-points, spin-polarised, 2 steps): 50 s on 16 vCPUs (AMD EPYC).", "Our DFT code, r²SCAN single point, 5 runs (spin-polarised, light settings): from 94 s (18 atoms, 48 k-points) to 17 min (36 atoms, 32 k-points) on 4 vCPUs (Intel Xeon 6975P-C), summing to 25 min.", "Our DFT code, r²SCAN single point with band energies (18 atoms, 120 k-points, bands at 87 k-points, spin-polarised): 6 s on one H100 GPU.", "Our DFT code, r²SCAN single point with density of states (18 atoms, 24 k-points, 192-point k-mesh for the density of states, spin-polarised): 6.0 min on 4 vCPUs (Intel Xeon Platinum 8488C).", "Our DFT code, r²SCAN+SOC single point with density of states (18 atoms, 24 k-points, 192-point k-mesh for the density of states): 33 s on one H100 GPU.", "Together these used 2.8 vCPU-hours and 39 s of an H100."]}}